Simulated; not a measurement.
{"formula": "Fe3Si4", "space_group": "C2/m", "property": "magnetic ground state among collinear orders", "method": {"name": "r²SCAN", "program": "dft", "known_error": "On metals of V to Ni other than oxides and halides in our tests, it told rightly whether a magnet has a net moment or is an antiferromagnet in 82 of 96, made strong magnets' net moments 14% too large on average, and gave moments to 13 of 22 that have no magnetic order. Its competing phases and elements may have used one too. Put on one zero, their energies agreed within 0.13 meV per atom in nine of ten, but about one magnetic run in fifty ended in another state."}, "notes": ["The moments are spins alone, and a site's is that within a sphere whose radius is about 0.4 of its atom's shortest bond.", "A label such as Fe1 counts that element's sites, in the structure's order.", "r²SCAN puts the magnetic metals Cr, Fe and Co too low in energy beside many of their compounds, so one that has been made can seem unstable, most of all where that element is among its competing phases.", "r²SCAN can give a metal moments that are too large, or that the real one lacks, and can choose the wrong order."], "caution": "Some of these results are doubtful; see the notes after them.", "structure": {"cell": {"a": 11.083, "b": 3.631, "c": 4.749, "beta": 105.84}, "sites": [["Fe", "2a", 0, 0, 0], ["Fe", "4i", 0.2102, 0, 0.3431], ["Si", "4i", 0.1808, 0, 0.8339], ["Si", "4i", 0.4367, 0, 0.6649]], "relaxed_in": "r²SCAN", "starting_structure": "a guess, made by putting other elements into a known structure and scaling its cell"}, "values": {"magnetic_order": "antiferromagnetic", "kind_of_order_is_decided_in_this_method": true, "net_moment_μB_per_formula_unit": 0.0, "site_moments_μB": {"Fe1": [1.91, -1.91], "Fe2": [2.01, -2.01], "Si2": [0.06, -0.06]}, "list_of_orders": [{"order": "the ground state's order (spins opposed in none of the Fe2–Fe2 pairs at 2.36 Å, none of the Fe1–Fe2 pairs at 2.42 Å, all of the Fe2–Fe2 pairs at 4.06 Å and all of the Fe1–Fe2 pairs at 4.32 Å)", "energy_meV_per_magnetic_atom": -27}, {"order": "parallel spins", "energy_meV_per_magnetic_atom": 0}, {"order": "spins opposed in half of the Fe2–Fe2 pairs at 2.36 Å, none of the Fe1–Fe2 pairs at 2.42 Å, half of the Fe2–Fe2 pairs at 4.06 Å and none of the Fe1–Fe2 pairs at 4.32 Å", "energy_meV_per_magnetic_atom": 40}, {"order": "spins opposed in all of the Fe2–Fe2 pairs at 2.36 Å, none of the Fe1–Fe2 pairs at 2.42 Å, all of the Fe2–Fe2 pairs at 4.06 Å and none of the Fe1–Fe2 pairs at 4.32 Å", "energy_meV_per_magnetic_atom": 120}]}, "ground_state": {"method": "r²SCAN", "program": "dft", "energy_above_hull_meV_per_atom": 200}, "notes_on_the_results": {"notes": ["By their coarse meshes of k-points, the list's energies can be several meV off.", "Spins are parallel out to 3.63 Å, and opposed in all of the Fe2–Fe2 pairs at 4.03 Å and in none of the Fe1–Fe2 pairs at 4.23 Å.", "This is the lowest state found from 18 collinear starts. The list's distances and energies, per Fe, are from rougher runs with fewer k-points, on the structure relaxed from parallel spins. With the two compared states relaxed and with the full k-points, this state lies 35 meV per Fe below parallel spins. The list leaves out further states, from +65 up."]}}